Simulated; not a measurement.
{"material": "amorphous Al₅₃B₂₉Si₁₈ oxide", "family": "silicate glasses and oxynitrides", "design": {"base": "Al", "second": "Si", "second_percent": 18, "third": "B", "third_percent": 29, "fourth": null, "fourth_percent": 0, "nitrogen": 0}, "nominal_atomic_percent": {"Al": 20.46, "B": 11.2, "O": 61.39, "Si": 6.95}, "method": "One cell of this glass, which learned potentials quenched from the melt and DFT then relaxed. One cell's values scatter about the glass's. Springs kept the hot anions from pairing. So fast a quench leaves more disorder than a real glass has, and the composition may really crystallise or unmix. VASP then calculated the cells in r²SCAN+rVV10 at one k-point, without spin. A cell counts as relaxed if no force is over 0.15 eV/Å. A learned potential proposes how the ions follow a strain or a field, and directions in which it slides are pinned. That can leave one cell's modulus a fifth too high. The moduli are Voigt's averages, an upper bound. Neighbours are counted within 1.32 times the cation's usual distance to its three nearest anions, and their means are over the cations. The mean bond length averages each kind of bond's median. The formation energy is from the elements' crystals and molecules, whose runs had their own cutoff and k-meshes, with no correction. The electrons' responses are plain r²SCAN's. The spectrum is of independent electrons on a finer mesh, with the empty bands raised by HSE06's shift. Tauc's line is fitted where α is 30,000 to 200,000 per cm, and no gap is given where it ends well below the cells' lowest transitions. The index is at 633 nm, from ε∞ in a finite field, with that spectrum's dispersion.", "check_against_measurements": {"summary": "Against measurements on dense films and bulk glasses of oxides and oxynitrides, this method's mean error, and its root-mean-square error in a change, were: density 1% low and 5% (45 cases); Young's modulus 18% low and 21% (29 cases); index 1% high and 3% (34 cases); dielectric constant κ 3% low and 37% (76 cases); Tauc gap 13% low and 23% (31 cases, and 1 with no value). Over amorphous materials of all sorts, they were 1% high and 2% for 50 bond lengths, and 1% high and 13% for 53 coordination numbers. No formation energy or thermal conductivity was compared.", "properties": {"density": {"bar": "met", "least_change_taken_as_resolved": "12%"}, "Young's modulus": {"bar": "missed, with an error in a change of 21% (23% among films), against a bar of 11% and 64% for predicting no change", "least_change_taken_as_resolved": "26%"}, "refractive index": {"bar": "missed, with an error in a change of 4.1% among films, against a bar of 3.5% and 19% for predicting no change", "least_change_taken_as_resolved": "7%"}, "dielectric constant κ": {"bar": "missed, with an error in a change of 37% (45% among films), against a bar of 15% and 90% for predicting no change", "least_change_taken_as_resolved": "45%"}, "Tauc gap": {"bar": "missed, with an error in a change of 23%, against a bar of 9% and 39% for predicting no change", "least_change_taken_as_resolved": "26%"}, "mean bond length": {"bar": "missed, with an error in a change of 2.7% among films, against a bar of 2% and 22% for predicting no change", "least_change_taken_as_resolved": "4%"}, "mean coordination number": {"bar": "missed, with an error in a change of 13% (15% among films), against a bar of 10% and 69% for predicting no change", "least_change_taken_as_resolved": "17%"}}}, "atoms_in_the_cell": {"Al": 20, "B": 12, "O": 62, "Si": 7}, "density_g_per_cm3": 2.723, "youngs_modulus_gpa": 104.099, "mean_coordination": 4.154, "mean_bond_length_angstrom": 1.691, "formation_energy_ev_per_atom": -2.956, "static_dielectric_constant": 5.997, "refractive_index": 1.599, "tauc_gap_ev": 6.615, "bulk_modulus_gpa": 78.067, "shear_modulus_gpa": 40.735, "electronic_dielectric_constant": 2.524, "hse06_gap_between_levels_at_gamma_ev": 6.369, "failures": [], "structure_from_the_learned_potential": {"cubic_cell_side_angstrom": 10.443, "positions_angstrom": {"Al": [[1.985, 9.999, 3.633], [4.886, 10.007, 2.716], [0.756, 9.08, 6.447], [9.221, 5.86, 9.365], [8.286, 7.641, 5.668], [7.563, 3.05, 2.425], [5.412, 8.045, 7.037], [1.941, 1.436, 5.944], [9.898, 5.404, 2.173], [2.01, 2.776, 3.093], [7.446, 5.64, 1.972], [0.959, 0.123, 9.434], [9.266, 10.025, 4.477], [3.301, 9.584, 8.147], [0.632, 7.88, 8.962], [8.269, 4.893, 6.648], [0.265, 9.657, 1.497], [8.3, 9.04, 8.374], [3.247, 9.614, 0.563], [3.405, 8.082, 4.999]], "B": [[1.819, 5.252, 9.472], [1.618, 4.232, 5.505], [6.059, 0.031, 8.641], [6.537, 4.755, 8.471], [0.381, 6.289, 6.498], [5.817, 3.647, 0.234], [5.637, 7.722, 1.118], [2.019, 5.74, 3.554], [4.17, 2.052, 1.362], [10.01, 0.898, 7.485], [8.596, 2.174, 5.915], [5.234, 4.075, 6.401]], "O": [[4.138, 0.661, 1.54], [1.505, 9.4, 8.041], [9.706, 4.378, 8.11], [9.489, 6.214, 6.189], [8.258, 1.105, 4.905], [1.745, 8.924, 5.035], [2.052, 9.507, 1.905], [5.72, 1.066, 5.721], [0.505, 1.715, 8.404], [4.852, 8.799, 1.4], [9.677, 10.205, 8.284], [2.172, 1.335, 4.169], [3.773, 9.486, 3.904], [1.578, 3.927, 9.268], [6.411, 4.245, 7.148], [3.112, 5.638, 9.572], [6.449, 2.645, 3.682], [3.397, 8.257, 9.653], [8.927, 5.68, 0.644], [7.26, 8.36, 6.992], [0.125, 10.183, 3.327], [1.305, 5.412, 6.077], [9.042, 9.107, 1.538], [5.215, 6.711, 0.33], [0.441, 0.531, 6.293], [1.525, 3.091, 6.157], [9.551, 8.909, 5.834], [3.324, 0.79, 6.93], [8.917, 1.701, 7.123], [5.085, 2.531, 0.461], [4.971, 4.837, 5.341], [6.376, 0.075, 3.332], [8.89, 6.744, 2.867], [3.652, 8.449, 6.739], [4.386, 3.084, 6.753], [3.359, 2.867, 2.037], [6.93, 7.596, 1.609], [5.775, 4.229, 9.44], [5.109, 6.702, 8.173], [7.656, 5.526, 8.464], [6.118, 5.819, 3.158], [0.762, 6.152, 9.556], [2.848, 6.626, 4.061], [0.702, 8.971, 10.321], [2.048, 4.305, 4.154], [5.147, 9.544, 8.182], [8.575, 1.789, 1.83], [7.174, 10.064, 9.233], [5.217, 7.452, 5.205], [9.753, 3.071, 10.302], [2.79, 0.229, 9.653], [8.589, 4.389, 2.789], [8.021, 8.722, 4.029], [1.088, 5.82, 2.588], [9.253, 7.618, 8.888], [7.307, 6.092, 5.51], [6.686, 4.093, 1.197], [0.31, 0.823, 0.615], [0.842, 7.364, 7.178], [8.455, 3.447, 5.62], [0.519, 2.965, 2.21], [5.698, 1.335, 8.313]], "Si": [[4.192, 6.831, 9.484], [0.137, 3.26, 8.918], [8.246, 8.167, 2.492], [5.878, 6.04, 4.697], [6.609, 1.236, 4.385], [9.996, 2.152, 1.187], [4.797, 1.537, 6.978]]}}, "structure_relaxed_by_dft": {"cubic_cell_side_angstrom": 10.425, "positions_angstrom": {"Al": [[1.981, 9.981, 3.632], [4.876, 9.99, 2.715], [0.754, 9.065, 6.44], [9.209, 5.848, 9.345], [8.269, 7.632, 5.654], [7.549, 3.053, 2.429], [5.401, 8.038, 7.019], [1.931, 1.436, 5.942], [9.884, 5.416, 2.167], [2.009, 2.764, 3.091], [7.439, 5.635, 1.952], [0.957, 0.123, 9.425], [9.261, 10.021, 4.485], [3.293, 9.564, 8.135], [0.629, 7.867, 8.949], [8.245, 4.896, 6.628], [0.269, 9.637, 1.498], [8.282, 9.019, 8.364], [3.244, 9.585, 0.565], [3.396, 8.068, 4.991]], "B": [[1.826, 5.234, 9.46], [1.621, 4.223, 5.499], [6.051, 0.037, 8.633], [6.518, 4.767, 8.445], [0.378, 6.284, 6.485], [5.813, 3.642, 0.222], [5.629, 7.701, 1.125], [2.032, 5.722, 3.542], [4.16, 2.046, 1.344], [9.98, 0.893, 7.478], [8.578, 2.177, 5.911], [5.212, 4.077, 6.378]], "O": [[4.144, 0.653, 1.529], [1.502, 9.39, 8.028], [9.7, 4.371, 8.097], [9.465, 6.213, 6.182], [8.246, 1.106, 4.899], [1.734, 8.897, 5.025], [2.052, 9.486, 1.909], [5.715, 1.06, 5.721], [0.503, 1.705, 8.392], [4.833, 8.767, 1.416], [9.656, 10.18, 8.278], [2.173, 1.329, 4.171], [3.767, 9.478, 3.908], [1.586, 3.905, 9.267], [6.394, 4.25, 7.121], [3.12, 5.62, 9.567], [6.427, 2.641, 3.678], [3.406, 8.239, 9.633], [8.914, 5.68, 0.641], [7.243, 8.349, 6.982], [0.127, 10.166, 3.32], [1.295, 5.408, 6.052], [9.023, 9.104, 1.52], [5.222, 6.692, 0.327], [0.423, 0.534, 6.273], [1.516, 3.087, 6.161], [9.532, 8.895, 5.835], [3.31, 0.782, 6.923], [8.883, 1.697, 7.125], [5.076, 2.531, 0.451], [4.952, 4.846, 5.32], [6.37, 0.067, 3.329], [8.885, 6.746, 2.867], [3.636, 8.421, 6.732], [4.369, 3.08, 6.731], [3.343, 2.855, 2.023], [6.925, 7.587, 1.61], [5.76, 4.241, 9.419], [5.118, 6.68, 8.148], [7.649, 5.522, 8.437], [6.105, 5.817, 3.133], [0.767, 6.136, 9.53], [2.859, 6.613, 4.051], [0.714, 8.945, 10.31], [2.059, 4.291, 4.147], [5.14, 9.532, 8.159], [8.537, 1.777, 1.827], [7.165, 10.046, 9.233], [5.212, 7.462, 5.185], [9.736, 3.068, 10.295], [2.792, 0.223, 9.641], [8.585, 4.386, 2.781], [8.014, 8.718, 4.029], [1.095, 5.801, 2.574], [9.234, 7.604, 8.877], [7.292, 6.089, 5.485], [6.682, 4.089, 1.19], [0.298, 0.81, 0.609], [0.842, 7.356, 7.175], [8.444, 3.45, 5.611], [0.512, 2.916, 2.23], [5.685, 1.343, 8.307]], "Si": [[4.199, 6.808, 9.463], [0.138, 3.25, 8.911], [8.237, 8.168, 2.489], [5.861, 6.044, 4.673], [6.6, 1.231, 4.381], [9.965, 2.136, 1.192], [4.781, 1.534, 6.97]]}}, "run_times": ["melt and quench on the learned potential PET-MAD-S 1.6 (with VASP's single points, to correct its pressure), 6 runs (101 atoms): 5,137 to 7,074 s each on 4 vCPUs (AMD EPYC).", "r²SCAN+rVV10 relaxation in VASP, 6 runs (101 atoms): 211 to 580 s each on 16 vCPUs (AMD EPYC, Intel Xeon).", "r²SCAN response to a field in VASP, 4 runs (101 atoms): 493 to 1,556 s each on 16 vCPUs (AMD EPYC, Intel Xeon).", "r²SCAN+rVV10 force constants in VASP, 4 runs (101 atoms): 540 to 935 s each on 16 vCPUs (AMD EPYC, Intel Xeon).", "r²SCAN+rVV10 elastic constants in VASP, 6 runs (101 atoms): 547 to 1,377 s each on 16 vCPUs (AMD EPYC, Intel Xeon).", "HSE06 levels in VASP, 4 runs (101 atoms): 93 to 163 s each on 16 vCPUs (AMD EPYC, Intel Xeon).", "r²SCAN optical spectrum in VASP, 4 runs (101 atoms): 299 to 719 s each on 16 vCPUs (AMD EPYC)."]}